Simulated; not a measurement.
{"material": "amorphous SiO₂/largely crystalline HfO₂ with an oxide layer of 75% P and 25% Al", "family": "dipole layers between amorphous silica and largely crystalline hafnia", "design": {"dopant": "P", "codopant": "Al", "share": 25}, "added_cations_1e14_per_cm2": {"Al": 1.81, "P": 5.44}, "method": "Learned potentials made this structure. NEP89 quenched the two films, and PET-MAD relaxed them, and then, with every mass set to 25 u, melted the middle of the stack at 5000 K, held it at 3200 K for 4.5 ps, cooled it to 1400 K in 9 ps and then to 100 K, and relaxed it. r²SCAN at 500 eV (PAW, Γ point, dipole correction) then relaxed it for up to 12 steps, towards 0.12 eV/Å. Atoms tagged 0 stayed where the potentials put them, and those tagged 2 moved as one body. The undoped stacks' and crystalline oxides' values were calculated beforehand in the DFT code, with the same PAW files. A threshold shift is the vacuum step of a blank, which is the same stack with a layer of HfO₂, less this stack's. In trials with P alone, no chain of bonds joined the silica to the hafnia in 3 of 16 cells. The shift of such a cell is that of two separate faces with the oxide between them, and not of a bonded gate stack.", "check_against_measurements": "This method missed its check: for six elements, differences between mean shifts were 0.32 V off, where 0.25 was allowed and predicting no change gives 0.44. That supports a large change's direction, and not its size. The other quantities are unchecked. Measured with Al alone, in other stacks: +40 mV for each 10¹⁴/cm² (Suarez-Segovia et al., IEEE Electron Device Letters), and +0.12 V for 0.56 nm of its oxide (Zheng et al., IEEE Transactions on Electron Devices, 2022). No measured shift was compared for P.", "limits": "There is no silicon channel, gate metal or fixed charge, and the layer was put at the interface by hand. The potentials have no explicit long-range electrostatics. PET-MAD's energies favour large dipoles more than r²SCAN's do, so it probably exaggerates differences between layers. The slab's free faces can set its gap. The melt's height is fixed by an assumed volume for each oxide, which the added thickness mostly repeats.", "note": "This is one small glass. Its step scatters from glass to glass by 0.6 to 1.2 V, depending on the layer, so only the mean of many is a prediction. A state's shares are as the DFT code divides it among the atoms, and another division would give other shares.", "zero_of_the_shifts": "The blank only adds HfO₂ to HfO₂, which should shift nothing, yet its vacuum step lies 0.26 ± 0.05 V from that of the stack with no layer, for an unknown cause. So the zero of these shifts is unsure by about that much, and those from the blank were mostly more negative than the measured ones.", "threshold_shift_of_all_cells_V": {"mean": -0.291, "standard_error": 0.093, "cells": 126, "mean_from_the_stack_with_no_layer": -0.027}, "r2SCAN": {"vacuum_step_hafnia_less_silica_eV": 0.667, "slab_gap_eV": 3.429, "highest_filled_state_shares": {"Si": 0.0, "O": 0.93, "Hf": 0.07, "P": 0.0, "Al": 0.0}, "lowest_empty_state_shares": {"Si": 0.32, "O": 0.67, "Hf": 0.0, "P": 0.0, "Al": 0.0}, "threshold_shift_V": -2.195, "largest_force_left_eV_per_angstrom": 0.303, "dopants": {"Al": {"effective_coordination_number": 3.9, "oxygen_bond_angstrom": 1.744, "share_of_its_oxygens_on_Si": 0.62, "share_of_its_oxygens_on_Hf": 0.0}, "P": {"effective_coordination_number": 3.9, "oxygen_bond_angstrom": 1.534, "share_of_its_oxygens_on_Si": 0.26, "share_of_its_oxygens_on_Hf": 0.57}}, "Si_O_Si_bridges": 43, "oxygens_on_one_Si": 10, "O_O_bonds": 0}, "structure_from_the_learned_potentials": {"cell_angstrom": [10.5, 10.5, 30.0], "elements": "Si O O O O O O O O O Si O Si O O Si Si Si O O O O Si O O O O O Si O O Si O O O Si Si O O O O O O O O Si O Si O O Si Si Si O Si Si Si Si O O Si O O Si O O O Si O O Si O O O Hf Hf Hf O O Hf Hf O O O O Hf O O O Hf O O Hf O O O Hf O O Hf Hf Hf O Hf O O O O Hf O Hf O O O Hf Hf O O O O Hf O Hf O Hf O O O O Hf O O O O O O O Hf O O O O Hf Hf P Al O O O Al P O O O O O O P O O O O P O O P O O P O", "tags": "10111111100010110000100100100100111111000100100010111111100011001100011121121111111122221112121212122121122122222111212221212212122211211121122211111111111111111111111111", "positions_angstrom": [[5.915, 4.627, 12.017], [1.604, 3.578, 8.686], [9.016, 1.562, 9.834], [3.261, 3.333, 10.802], [7.424, 5.205, 12.259], [7.883, 9.662, 9.847], [6.828, 10.221, 12.343], [5.846, 4.7, 10.377], [5.193, 9.207, 10.48], [5.848, 6.997, 9.049], [1.526, 3.075, 7.153], [8.261, 9.441, 5.422], [9.63, 2.544, 10.991], [1.726, 1.472, 7.088], [9.694, 6.703, 11.851], [10.204, 8.263, 12.043], [8.939, 3.014, 6.068], [4.393, 4.19, 7.095], [9.164, 0.213, 7.545], [5.529, 4.785, 6.037], [5.47, 3.064, 12.263], [5.599, 0.946, 6.251], [9.341, 0.075, 5.928], [2.992, 9.798, 13.894], [7.541, 5.536, 7.607], [2.897, 3.779, 6.49], [2.413, 4.674, 13.48], [0.413, 10.182, 5.666], [8.28, 0.438, 8.866], [0.718, 8.346, 13.247], [4.138, 5.215, 8.328], [7.196, 8.347, 6.054], [0.748, 2.566, 10.916], [7.071, 7.98, 11.803], [2.642, 9.938, 10.157], [2.449, 0.782, 13.937], [1.458, 9.018, 9.521], [4.887, 5.526, 12.905], [1.435, 9.415, 7.906], [3.192, 10.084, 6.018], [8.231, 4.339, 5.365], [9.319, 1.87, 12.48], [5.116, 2.912, 7.791], [6.744, 0.899, 8.581], [8.273, 6.444, 9.83], [7.1, 5.345, 6.047], [7.702, 2.66, 7.092], [7.386, 6.855, 8.55], [4.559, 1.171, 10.556], [7.171, 6.848, 5.367], [1.773, 3.64, 10.281], [4.985, 5.758, 9.549], [4.155, 2.289, 11.668], [9.186, 4.108, 10.847], [4.19, 10.283, 9.825], [8.631, 5.627, 11.208], [6.709, 9.34, 10.92], [1.708, 10.411, 6.649], [7.702, 8.119, 7.584], [9.097, 1.572, 5.277], [3.401, 5.917, 13.415], [3.926, 6.337, 10.536], [4.488, 10.1, 8.247], [6.295, 1.896, 7.389], [0.211, 9.012, 10.613], [0.811, 0.736, 13.58], [5.653, 8.899, 6.072], [4.717, 10.113, 6.638], [10.487, 3.394, 6.579], [1.467, 5.17, 10.706], [2.371, 6.491, 10.736], [1.85, 7.453, 9.566], [4.766, 6.018, 24.723], [3.775, 6.033, 20.524], [8.026, 8.384, 17.316], [6.205, 9.521, 23.197], [0.171, 2.771, 19.117], [6.751, 7.346, 18.315], [1.537, 7.865, 19.04], [7.805, 0.803, 20.582], [2.961, 4.133, 20.517], [2.588, 1.41, 15.435], [6.44, 2.53, 20.974], [9.446, 7.578, 18.848], [2.324, 6.02, 24.672], [0.954, 2.52, 23.191], [10.017, 9.52, 24.723], [5.09, 0.771, 22.905], [6.58, 5.713, 20.867], [7.863, 4.075, 20.622], [6.171, 9.745, 20.825], [10.339, 7.77, 22.909], [5.548, 6.058, 19.218], [5.091, 7.769, 22.91], [0.712, 0.743, 19.404], [10.34, 4.271, 22.907], [10.402, 9.337, 19.371], [2.324, 2.52, 24.665], [4.611, 8.102, 19.529], [8.87, 4.268, 24.3], [6.208, 2.52, 23.201], [0.305, 6.126, 19.224], [10.017, 6.019, 24.723], [2.67, 7.73, 20.671], [1.695, 2.112, 17.687], [5.09, 4.269, 22.909], [2.366, 0.768, 22.709], [4.108, 2.345, 17.164], [0.956, 6.021, 23.197], [2.324, 9.524, 24.67], [3.618, 4.267, 24.297], [7.575, 2.522, 24.679], [7.618, 4.265, 22.716], [9.459, 2.409, 17.682], [5.229, 2.226, 18.867], [8.185, 1.077, 16.891], [7.618, 0.775, 22.716], [1.615, 4.387, 19.121], [7.617, 7.77, 22.715], [4.765, 9.519, 24.721], [3.618, 0.768, 24.295], [1.344, 2.602, 21.084], [6.204, 6.018, 23.199], [1.212, 6.217, 21.082], [3.619, 7.768, 24.298], [7.575, 9.523, 24.67], [3.684, 9.696, 20.965], [2.368, 4.271, 22.711], [1.228, 9.426, 21.098], [8.87, 7.769, 24.299], [10.018, 2.518, 24.72], [10.339, 0.769, 22.905], [0.195, 2.998, 14.234], [4.642, 4.154, 19.225], [4.766, 2.517, 24.723], [3.711, 2.133, 20.252], [9.075, 2.326, 20.526], [2.237, 0.793, 20.668], [7.575, 6.021, 24.672], [9.61, 4.666, 19.885], [7.196, 8.52, 14.375], [2.368, 7.769, 22.715], [0.955, 9.52, 23.195], [8.871, 0.769, 24.3], [2.68, 2.459, 16.618], [1.257, 4.292, 14.701], [4.702, 0.099, 18.906], [8.981, 9.776, 20.598], [0.001, 5.493, 17.304], [2.354, 8.227, 13.694], [7.034, 4.252, 17.072], [8.357, 4.72, 16.286], [7.231, 4.197, 18.637], [7.073, 9.952, 16.652], [9.127, 1.136, 14.889], [2.344, 3.823, 16.005], [8.984, 7.125, 16.029], [4.896, 9.557, 19.981], [3.235, 6.997, 14.591], [2.591, 6.999, 12.288], [7.07, 1.251, 18.747], [3.259, 1.687, 12.869], [9.579, 5.741, 16.133], [9.012, 9.208, 12.655], [6.85, 2.811, 16.602], [7.522, 8.938, 13.03], [9.346, 10.001, 17.744], [10.397, 5.43, 14.891], [10.082, 1.674, 13.854], [5.898, 5.214, 16.93]]}, "structure_after_r2SCAN": {"cell_angstrom": [10.5, 10.5, 30.0], "elements": "Si O O O O O O O O O Si O Si O O Si Si Si O O O O Si O O O O O Si O O Si O O O Si Si O O O O O O O O Si O Si O O Si Si Si O Si Si Si Si O O Si O O Si O O O Si O O Si O O O Hf Hf Hf O O Hf Hf O O O O Hf O O O Hf O O Hf O O O Hf O O Hf Hf Hf O Hf O O O O Hf O Hf O O O Hf Hf O O O O Hf O Hf O Hf O O O O Hf O O O O O O O Hf O O O O Hf Hf P Al O O O Al P O O O O O O P O O O O P O O P O O P O", "tags": "10111111100010110000100100100100111111000100100010111111100011001100011121121111111122221112121212122121122122222111212221212212122211211121122211111111111111111111111111", "positions_angstrom": [[6.056, 4.68, 11.994], [1.604, 3.578, 8.686], [9.056, 1.628, 9.696], [3.34, 3.362, 10.742], [7.589, 5.197, 12.208], [7.897, 9.703, 9.897], [6.88, 10.225, 12.409], [5.978, 4.726, 10.34], [5.216, 9.245, 10.504], [5.848, 6.997, 9.049], [1.526, 3.075, 7.153], [8.261, 9.441, 5.422], [9.705, 2.595, 10.832], [1.726, 1.472, 7.088], [9.795, 6.75, 11.769], [10.271, 8.31, 12.003], [8.939, 3.014, 6.068], [4.393, 4.19, 7.095], [9.164, 0.213, 7.545], [5.529, 4.785, 6.037], [5.557, 3.137, 12.225], [5.599, 0.946, 6.251], [9.341, 0.075, 5.928], [3.062, 9.883, 13.891], [7.541, 5.536, 7.607], [2.897, 3.779, 6.49], [2.683, 4.747, 13.41], [0.413, 10.182, 5.666], [8.28, 0.438, 8.866], [0.865, 8.433, 13.118], [4.138, 5.215, 8.328], [7.196, 8.347, 6.054], [0.823, 2.575, 10.845], [7.088, 7.994, 11.853], [2.665, 10.033, 10.14], [2.541, 0.872, 13.903], [1.503, 9.066, 9.529], [5.116, 5.655, 12.895], [1.435, 9.415, 7.906], [3.192, 10.084, 6.018], [8.231, 4.339, 5.365], [9.373, 1.874, 12.268], [5.116, 2.912, 7.791], [6.744, 0.899, 8.581], [8.321, 6.505, 9.8], [7.1, 5.345, 6.047], [7.702, 2.66, 7.092], [7.386, 6.855, 8.55], [4.651, 1.216, 10.534], [7.171, 6.848, 5.367], [1.842, 3.68, 10.27], [5.024, 5.726, 9.542], [4.25, 2.355, 11.637], [9.3, 4.169, 10.68], [4.227, 10.329, 9.829], [8.749, 5.659, 11.138], [6.725, 9.366, 10.976], [1.708, 10.411, 6.649], [7.702, 8.119, 7.584], [9.097, 1.572, 5.277], [3.624, 6.023, 13.419], [3.973, 6.216, 10.57], [4.488, 10.1, 8.247], [6.295, 1.896, 7.389], [0.213, 9.069, 10.556], [0.936, 0.872, 13.421], [5.653, 8.899, 6.072], [4.717, 10.113, 6.638], [10.487, 3.394, 6.579], [1.522, 5.205, 10.718], [2.449, 6.516, 10.787], [1.97, 7.525, 9.637], [4.93, 6.608, 24.188], [3.923, 6.612, 19.964], [8.164, 8.887, 16.652], [6.369, 10.112, 22.662], [0.253, 3.354, 18.706], [6.902, 7.866, 17.67], [1.673, 8.425, 18.506], [8.014, 1.345, 20.117], [3.116, 4.706, 20.018], [2.606, 1.513, 15.4], [6.586, 3.123, 20.438], [9.573, 8.069, 18.308], [2.488, 6.61, 24.137], [1.118, 3.111, 22.656], [10.18, 10.11, 24.188], [5.254, 1.361, 22.37], [6.712, 6.321, 20.311], [7.991, 4.696, 20.108], [6.306, 10.36, 20.316], [10.503, 8.361, 22.374], [5.681, 6.634, 18.658], [5.255, 8.359, 22.375], [0.556, 1.306, 19.083], [10.504, 4.861, 22.372], [10.466, 9.836, 18.916], [2.488, 3.111, 24.13], [4.812, 8.686, 19.006], [9.034, 4.859, 23.765], [6.371, 3.11, 22.666], [0.466, 6.677, 18.707], [10.18, 6.61, 24.188], [2.825, 8.313, 20.132], [2.18, 2.324, 17.772], [5.254, 4.859, 22.374], [2.53, 1.358, 22.174], [4.353, 2.799, 16.69], [1.119, 6.611, 22.662], [2.488, 10.114, 24.135], [3.782, 4.858, 23.762], [7.739, 3.113, 24.144], [7.782, 4.856, 22.181], [9.738, 2.932, 17.137], [5.397, 2.787, 18.543], [8.3, 1.6, 16.538], [7.782, 1.366, 22.181], [1.766, 4.928, 18.621], [7.781, 8.36, 22.18], [4.929, 10.109, 24.186], [3.782, 1.358, 23.76], [1.506, 3.184, 20.553], [6.368, 6.609, 22.664], [1.372, 6.806, 20.551], [3.783, 8.359, 23.763], [7.739, 10.114, 24.135], [3.807, 10.28, 20.405], [2.532, 4.862, 22.176], [1.387, 9.992, 20.551], [9.033, 8.36, 23.764], [10.182, 3.109, 24.185], [10.503, 1.36, 22.37], [0.332, 3.224, 13.74], [4.797, 4.713, 18.705], [4.929, 3.108, 24.188], [3.917, 2.718, 19.914], [9.189, 2.945, 20.062], [2.329, 1.38, 20.059], [7.739, 6.611, 24.137], [9.764, 5.256, 19.451], [7.265, 8.513, 14.424], [2.531, 8.36, 22.18], [1.119, 10.11, 22.66], [9.034, 1.36, 23.764], [2.864, 2.666, 16.468], [1.338, 4.442, 14.461], [4.863, 0.685, 18.385], [9.055, 10.236, 20.162], [0.096, 5.846, 16.871], [2.468, 8.301, 13.684], [7.145, 4.828, 16.543], [8.407, 5.407, 15.718], [7.416, 4.851, 18.089], [7.202, 10.516, 16.121], [9.297, 1.41, 14.661], [2.18, 3.9, 15.883], [9.464, 7.669, 15.51], [5.044, 10.145, 19.464], [3.39, 7.1, 14.584], [2.768, 7.091, 12.291], [7.239, 1.821, 18.306], [3.388, 1.757, 12.848], [9.779, 6.203, 15.656], [9.066, 9.184, 12.7], [7.07, 3.378, 16.093], [7.578, 8.938, 13.067], [9.433, 10.488, 17.278], [10.596, 5.699, 14.463], [10.228, 1.85, 13.593], [5.947, 5.701, 16.377]]}, "run_times": ["melt and quench of 2 cells with the learned potential PET-MAD, 64 runs (170 atoms): 2,314 to 6,516 s each on 4 vCPUs (AMD EPYC, Intel Xeon).", "r²SCAN relaxation, 128 runs (170 atoms): 113 to 1,440 s each on 16 vCPUs (AMD EPYC, Intel Xeon).", "HSE06 single point, 3 runs (170 atoms): 576 to 967 s each on 16 vCPUs (AMD EPYC, Intel Xeon)."]}